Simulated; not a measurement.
{"formula": "BaRu2Sb2", "space_group": "I4/mmm", "property": "band gap", "method": {"name": "HSE06, without phonons or spin–orbit coupling, but for the values that name the coupling", "program": "dft", "known_error": "In our tests HSE06 closed several narrow gaps, of up to 0.3 eV, and an optical one of 0.75 eV. A zero can also be false where the real crystal has a lower symmetry."}, "structure": {"cell": {"a": 4.461, "c": 12.095}, "sites": [["Ba", "2a", 0, 0, 0], ["Ru", "4d", 0, 0.5, 0.25], ["Sb", "4e", 0, 0, 0.3565]], "relaxed_in": "r²SCAN+rVV10", "starting_structure": "a calculated one from the Materials Project"}, "values": {"band_gap_eV": 0.0, "band_gap_with_spin_orbit_eV": 0.0}, "ground_state": {"method": "r²SCAN+rVV10", "program": "dft", "energy_above_hull_meV_per_atom": 58, "band_gap_eV": 0.0, "band_gap_with_spin_orbit_eV": 0.0, "magnetic_order": "none"}, "notes_on_the_results": {"notes": ["When HSE06 is made self-consistent with spin–orbit coupling, there is still no gap."]}, "run_times": {"this_property": ["HSE06 single point with band energies (5 atoms, 147 k-points, bands at 5 k-points): 11 s on 16 vCPUs (AMD EPYC 9R45).", "r²SCAN+SOC single point with band energies (5 atoms, 243 k-points, with a search for the band edges over many further k-points): 10 s on 16 vCPUs (AMD EPYC).", "HSE06+SOC single point with band energies (5 atoms, 147 k-points, bands at 3 k-points): 2.0 min on 16 vCPUs (AMD EPYC).", "r²SCAN single point, 2 runs (5 atoms): 7 s (75 k-points) and 13 s (800 k-points) on 4 vCPUs (AMD EPYC).", "r²SCAN single point with band energies (5 atoms, 400 k-points, bands at 172 k-points): 13 s on 4 vCPUs (AMD EPYC).", "Together these used 39 vCPU-minutes."]}}